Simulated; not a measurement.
{"formula": "CaPt2SnSi", "space_group": "P4/nmm", "property": "orbital make-up of the electronic states", "method": {"name": "r²SCAN, with Löwdin's projections of the states", "program": "our DFT code", "known_error": "In our tests on 61 crystals, our DFT code and VASP agreed within 0.05 eV on a centre and 1 point on a share nine times in ten, but another choice of orbitals often changes a share by 10 to 60% of itself, and typically moves a centre by 0.1 eV, or by 0.3 for an early metal's d and 0.7 for a metal's p."}, "notes": ["Our DFT code projects the states on free atoms' orbitals, made orthogonal by Löwdin's method, and our own script averages over energy, so counts and shares are approximate.", "A shell's centre is the mean energy of the middle 80% of its filled states, over all its element's atoms, and its marks are the means around their 10% and 90% points. Its count includes its share of the bonds, so a formally empty shell has one too.", "Energies are from the Fermi level, and states are counted down to −12 eV, or −17 for Sn 5s, Sn 5p and Si 3p. A shell may have gaps between its marks, so its centre is a mean and needn't be a level. Weight in a distant band can pull a mark far out, and the centre too.", "Densities of states are of both spins, and are converged to about 5%, except beside narrow peaks and in dips. Those at the Fermi level are averaged over about 0.1 eV, so beside a steep edge they take in its tail.", "The rest of the states lies in shells that aren't named, such as most elements' outer s, or in no orbital, as between the atoms. Most metals' empty p shells aren't projected on, so their neighbours' counts and shares take in part of that weight.", "The empty d shell of Ca is projected on for the shares, and not for the counts.", "The d shell of Ca is wide enough to take in part of the neighbours' states, so its weight at the Fermi level can be too high.", "These states are calculated without spin–orbit coupling, which would split Pt 5d and Sn 5p."], "structure": {"origin_choice": 2, "cell": {"a": 4.329, "c": 10.432}, "sites": [["Ca", "2c", 0.25, 0.25, 0.2336], ["Pt", "2a", 0.75, 0.25, 0], ["Pt", "2c", 0.25, 0.25, 0.6626], ["Sn", "2b", 0.75, 0.25, 0.5], ["Si", "2c", 0.25, 0.25, 0.8862]], "relaxed_in": "r²SCAN", "starting_structure": "a calculated one from the Open Quantum Materials Database"}, "values": {"filled_shells": {"Pt 5d": {"electrons_per_atom": 9.1, "centre_eV": -3.97, "lower_mark_eV": -5.9, "upper_mark_eV": -2.1}, "Sn 5s": {"electrons_per_atom": 1.4, "centre_eV": -8.01, "lower_mark_eV": -11.0, "upper_mark_eV": -2.2}, "Sn 5p": {"electrons_per_atom": 2.9, "centre_eV": -3.84, "lower_mark_eV": -8.2, "upper_mark_eV": -0.6}, "Si 3p": {"electrons_per_atom": 3.0, "centre_eV": -4.26, "lower_mark_eV": -6.6, "upper_mark_eV": -0.7}}, "states_at_the_fermi_level_per_eV_per_atom": 0.4, "mean_states_per_eV_per_atom_in_ranges_from_the_fermi_level": {"−1.5 to 0 eV": 0.42, "−0.3 to 0 eV": 0.43, "0 to 0.3 eV": 0.38, "0 to 1.5 eV": 0.38}, "shares_at_the_fermi_level_percent": {"Pt 5d": 29, "Si 3p": 22, "Ca 3d": 17, "Sn 5p": 17, "Sn 5s": 4, "the rest": 12}, "states_at_the_fermi_level_per_eV_per_atom_of_its_element": {"Ca 3d": 0.34, "Pt 5d": 0.29, "Sn 5s": 0.074, "Sn 5p": 0.34, "Si 3p": 0.45}}, "ground_state": {"method": "r²SCAN", "program": "our DFT code", "energy_above_hull_meV_per_atom": 0, "magnetic_order": "none"}, "notes_on_the_results": {"notes": ["Within 1.5 eV of the Fermi level the density of states, per eV and atom and averaged over about 0.1 eV, is highest (0.60) at −0.75 eV. Within 1.5 eV of the Fermi level it is lowest (0.32) at +1.15 eV."]}, "run_times": {"this_property": ["Our DFT code, r²SCAN single point with density of states, 2 runs (10 atoms, 256 k-points, 1,575-point k-mesh for the density of states): 15 to 16 s each on 16 vCPUs (AMD EPYC).", "Of these, the runs added for the analysis of the shells (methods run: r²SCAN) used 4.3 vCPU-minutes.", "Of these, the runs added for the analysis of the Fermi level (methods run: r²SCAN) used 4.0 vCPU-minutes.", "A calculation may also rest on runs that weren't added for it."]}}